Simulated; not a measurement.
{"formula": "Rb3ScF6", "space_group": "Fm-3m", "property": "spin–orbit splittings at the band edges", "method": {"name": "r²SCAN with spin–orbit coupling", "program": "dft", "known_error": "In our tests on 11 semiconductors with no atom heavier than tellurium, r²SCAN's split-off energies were typically 5% under the measured ones (in Carrier and Wei, arXiv:cond-mat/0403409), while its gaps are usually too narrow, and its spin splittings have had only one test against measurement (Sakano et al., arXiv:1205.3005)."}, "notes": ["The bands, and so the gap, were made self-consistent with spin–orbit coupling, with no atom moved.", "The crystal has an inversion, which with time reversal keeps every level twofold, so no band's spins are split.", "The remaining notes are on the crystal's structure and ground state.", "The gap of a halide in r²SCAN is typically 25 to 35% too narrow, by our tests."], "values": {"r²SCAN_gap_without_the_coupling_eV": 7.07, "r²SCAN_gap_with_the_coupling_eV": 7.06, "valence_top_at": "Γ", "conduction_bottom_at": "Γ", "valence_spin_splitting_meV": 0, "valence_spin_splitting_coefficient_α_eV_Å": 0, "conduction_spin_splitting_meV": 0, "conduction_spin_splitting_coefficient_α_eV_Å": 0}, "structure": {"cell": {"a": 9.254}, "sites": [["Rb", "4a", 0, 0, 0], ["Rb", "8c", 0.25, 0.25, 0.25], ["Sc", "4b", 0.5, 0.5, 0.5], ["F", "24e", 0.2828, 0, 0]], "relaxed_in": "r²SCAN", "starting_structure": "a calculated one from the Open Quantum Materials Database"}, "ground_state": {"method": "r²SCAN", "program": "dft", "energy_above_hull_meV_per_atom": 30, "magnetic_order": "none"}, "notes_on_the_results": {"notes": ["Without the coupling, the valence edge at Γ is a threefold level. With it, the second pair of levels there lies under 1 meV lower than the first, and the third 31 meV lower. The closest fit to one threefold level has a split-off energy of 31 meV. That doesn't count as a value, since without the coupling another level lies only 146 meV beyond it, and may be among those pairs.", "Without the coupling, the conduction edge isn't a threefold level that lies clear of the other bands, so it gets no split-off energy.", "The remaining notes are on the crystal's structure and ground state.", "The crystal lies 30 meV per atom above another structure of this formula, one built by analogy with a form of Na₃ScF₆, in space group P2_1/c."]}, "run_times": {"this_property": ["r²SCAN+SOC single point with band energies (10 atoms, 4×4×4 k-mesh, with a search for the band edges over many further k-points): 8 s on 16 vCPUs (AMD EPYC)."]}}